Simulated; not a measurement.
{"formula": "Cu3NbS4", "space_group": "P-43m", "property": "relaxed structure and ground state", "method": {"name": "SCAN", "program": "VASP 6.6.1", "in_general": "The crystal is relaxed with density functional theory in VASP, a plane-wave PAW code, using SCAN, a meta-GGA functional, with spin. DFT starts from a learned potential's guess (PET-MAD or PET-OMat) where that lies near the starting structure, and from the starting structure too where the guess goes far. A few collinear magnetic orders are tried wherever a moment survives, and the relaxation keeps the starting symmetry unless such an order lowers it. All this is at 0 K, for perfectly ordered crystals, without zero-point energy, spin–orbit coupling, a Hubbard U or long-range dispersion forces. VASP gives the energies, forces and stresses, and our own optimiser moves the atoms and the cell, with the stress corrected for the finite cutoff."}, "structure": {"cell": {"a": 5.461}, "sites": [["Cu", "3c", 0, 0.5, 0.5], ["Nb", "1b", 0.5, 0.5, 0.5], ["S", "4e", 0.256, 0.256, 0.256]], "relaxed_in": "SCAN", "starting_structure": "a measured one from the Crystallography Open Database", "before_relaxation": {"space_group": "P-43m", "cell": {"a": 5.5}, "sites": [["Cu", "3c", 0, 0.5, 0.5], ["Nb", "1b", 0.5, 0.5, 0.5], ["S", "4e", 0.2574, 0.2574, 0.2574]]}}, "values": {"volume_Å3_per_atom": 20.36, "density_g_per_cm3": 4.2, "formation_energy_eV_per_atom": -0.704, "band_gap_eV": 1.84, "least_direct_gap_eV": 2.28, "magnetic_order": "none"}, "measured": ["Measured at 294 K: a = 5.500 Å (Kars et al., Acta Crystallographica E, 2005; COD 2206580). The relaxed volume is 2.1% smaller. In the measured cell, the relaxed fractional coordinates put every atom within 0.02 Å of its measured place."], "notes_on_the_results": {"notes": ["Relaxed Cu₃NbS₄: space group P-43m, 8 atoms in the primitive cell, 20.36 Å³ per atom, 4.20 g/cm³", "Neighbours: Cu has 4 S at 2.35 Å and 2 Nb at 2.73 Å [CuS₄ tetrahedron]. Nb has 4 S at 2.31 Å and 6 Cu at 2.73 Å [NbS₄ tetrahedron]. S has 1 Nb at 2.31 Å and 3 Cu at 2.35 Å. The shortest Cu–Cu distance is 3.86 Å.", "Formation energy: −0.704 eV per atom, from fcc Cu (space group Fm-3m), bcc Nb (space group Im-3m) and orthorhombic S₈ (space group Fddd).", "Magnetism: no moments survive from a start with parallel spins.", "Band gap (SCAN): 1.84 eV, indirect, from R to X. The least direct gap is 2.28 eV, at X."]}, "run_times": {"this_calculation": ["VASP, SCAN single point, 2 runs (8 atoms): 4.7 min (128 k-points) and 7.4 min (32 k-points, spin-polarised, light settings) on 4 vCPUs (AMD EPYC).", "The learned potential PET-OMat, finite-difference Hessian to precondition DFT's relaxation (8 atoms): 9 s on 4 vCPUs (AMD EPYC).", "VASP, SCAN relaxation (8 atoms, 32 k-points, 2 steps): 3.1 min on 16 vCPUs (AMD EPYC).", "VASP, SCAN single point with band energies (8 atoms, 54 k-points, bands at 71 k-points): 13 min on 4 vCPUs (AMD EPYC).", "Together these used 2.5 vCPU-hours."]}}